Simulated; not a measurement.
{"formula": "Ti6AuC4", "space_group": "Cmcm", "property": "Mössbauer parameters", "of": {"nucleus": "197Au"}, "method": {"name": "r²SCAN", "program": "dft", "known_error": "Those of linear gold(I) were 11 to 38% too small, and those of square-planar gold(III) up to 1.9 mm/s off, most of all where the measured one is near zero."}, "notes": ["Spin–orbit coupling is left out, which can move the gradients at and beside Au. In our tests it moved some heavy elements' by next to nothing, and Bi's in Bi₂Se₃ by over half.", "The line was fitted to shifts from −1.47 to +2.45 mm/s, so one outside that range may be further off."], "values": {"sites": {"Au": {"isomer_shift_mm_per_s": null, "quadrupole_splitting_mm_per_s": 2.81, "Vzz_1e21_V_per_m2": 24.9, "asymmetry": 0.62, "Vzz_axis": "along a"}}}, "structure": {"cell": {"a": 3.117, "b": 10.423, "c": 16.495}, "sites": [["Ti", "4a", 0, 0, 0], ["Ti", "4c", 0, 0.1395, 0.25], ["Ti", "8f", 0, 0.2752, 0.5762], ["Ti", "8f", 0, 0.4651, 0.1462], ["Au", "4c", 0, 0.8372, 0.25], ["C", "8f", 0, 0.0913, 0.1208], ["C", "8f", 0, 0.3611, 0.0394]], "relaxed_in": "r²SCAN", "starting_structure": "a calculated one from the Alexandria database"}, "ground_state": {"method": "r²SCAN", "program": "dft", "energy_above_hull_meV_per_atom": 22, "magnetic_order": "none"}, "notes_on_the_results": {"notes": ["The parameters are for atoms at rest. Velocities are for the γ ray of 77.3 keV. The splitting has the sign of eQVzz, for the ground level's tabulated quadrupole moment Q of +547 mb (Stone, IAEA, INDC(NDS)-0833, 2021).", "At Au the isomer shift comes out as +7.64 mm/s.", "By Löwdin's projections in the DFT code, Au's d orbitals hold 9.48 electrons, and dxy + dx²−y² − (dxz + dyz)/2 − dz² is −0.02, with z along the axis of Vzz. These counts move charge from anions to cations, so they compare only between sites with like neighbours, and to about 0.03 electron. A positive imbalance makes Vzz more positive, but uneven p orbitals, which aren't counted, often outweigh it.", "The isomer shift is against a source in Pt, from the density at the nucleus by a straight line that is fitted to the measured shifts of 12 sites. It misses those by nearly a fifth of their range, so the shift isn't given as a value."]}, "run_times": {"this_property": ["r²SCAN single point with electric field gradients (22 atoms, 720 k-points): 2.6 min on 4 vCPUs (Intel Xeon).", "r²SCAN single point with electric field gradients on a coarser k-mesh as a check (22 atoms, 441 k-points): 75 s on 4 vCPUs (Intel Xeon).", "r²SCAN single point (22 atoms, 441 k-points): 19 s on 16 vCPUs (AMD EPYC).", "Together these used 21 vCPU-minutes."]}}